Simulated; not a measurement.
{"formula": "Rb2Zn(SO4)2·6H2O", "space_group": "P2_1/c", "property": "orbital make-up of the electronic states", "method": {"name": "r²SCAN, with Löwdin's projections of the states", "program": "our DFT code", "known_error": "In our tests on 61 crystals, our DFT code and VASP agreed within 0.05 eV on a centre and 1 point on a share nine times in ten, but another choice of orbitals often changes a share by 10 to 60% of itself, and typically moves a centre by 0.1 eV, or by 0.3 for an early metal's d and 0.7 for a metal's p."}, "notes": ["Our DFT code projects the states on free atoms' orbitals, made orthogonal by Löwdin's method, and our own script averages over energy, so counts and shares are approximate.", "A shell's centre is the mean energy of the middle 80% of its filled states, over all its element's atoms, and its marks are the means around their 10% and 90% points. Its count includes its share of the bonds, so a formally empty shell has one too.", "What a shell has below the lowest energy that is counted, as in the 2s bands of N, O and F, is left out, so its count can be short.", "In our tests against measurement (in arXiv:1505.05245 and arXiv:2007.11150), r²SCAN put the d states of Zn and Cd 1.6 to 3.2 eV too high.", "Energies are from the valence-band top, and states are counted down to −12 eV, or −17 for Rb 4p and Zn 3d. A shell may have gaps between its marks, so its centre is a mean and needn't be a level. Weight in a distant band can pull a mark far out, and the centre too.", "The shares of the highest filled and the lowest empty state are means over any states that are degenerate with them. Those within 0.3 eV can differ, since a flatter band nearby can outweigh that state.", "These states are calculated without spin–orbit coupling, which would split Rb 4p.", "The remaining notes are on the crystal's structure and ground state.", "The gap in r²SCAN is typically 20 to 30% too narrow, by our tests."], "caution": "Some of these results are doubtful; see the notes after them.", "values": {"filled_shells": {"Rb 4p": {"electrons_per_atom": 6.0, "centre_eV": -8.21, "lower_mark_eV": -8.4, "upper_mark_eV": -7.9}, "Zn 3d": {"electrons_per_atom": 10.0, "centre_eV": -3.35, "lower_mark_eV": -4.9, "upper_mark_eV": -1.2}, "H 1s": {"electrons_per_atom": 0.4, "centre_eV": -6.9, "lower_mark_eV": -8.2, "upper_mark_eV": -4.1}, "S 3p": {"electrons_per_atom": 1.2, "centre_eV": -5.57, "lower_mark_eV": -7.0, "upper_mark_eV": -3.7}, "O 2p": {"electrons_per_atom": 5.0, "centre_eV": -2.98, "lower_mark_eV": -7.0, "upper_mark_eV": -0.2}}, "shares_within_0.3_eV_of_the_valence_band_top_percent": {"O 2p": 97, "Zn 3d": 2, "the rest": 1}, "shares_within_0.3_eV_of_the_conduction_band_bottom_percent": {"H 1s": 16, "O 2p": 3, "the rest": 81}, "shares_of_the_highest_filled_state_percent": {"O 2p": 90, "Zn 3d": 8, "the rest": 1}, "shares_of_the_lowest_empty_state_percent": {"H 1s": 15, "O 2p": 1, "the rest": 84}}, "structure": {"cell": {"a": 6.25, "b": 12.374, "c": 9.124, "beta": 105.74}, "sites": [["Rb", "4e", 0.3481, 0.151, 0.6313], ["Zn", "2a", 0, 0, 0], ["H", "4e", 0.0101, 0.6871, 0.6492], ["H", "4e", 0.0741, 0.5977, 0.7752], ["H", "4e", 0.0887, 0.1269, 0.245], ["H", "4e", 0.3187, 0.0939, 0.2143], ["H", "4e", 0.3211, 0.6428, 0.5266], ["H", "4e", 0.338, 0.559, 0.4028], ["S", "4e", 0.2705, 0.6377, 0.0968], ["O", "4e", 0.0236, 0.1126, 0.8273], ["O", "4e", 0.0571, 0.6752, 0.1221], ["O", "4e", 0.1637, 0.1144, 0.1652], ["O", "4e", 0.2286, 0.5719, 0.9568], ["O", "4e", 0.2987, 0.5658, 0.4994], ["O", "4e", 0.3932, 0.5703, 0.2278], ["O", "4e", 0.4105, 0.7325, 0.0855]], "relaxed_in": "r²SCAN", "starting_structure": "a measured one from the Crystallography Open Database"}, "ground_state": {"method": "r²SCAN", "program": "our DFT code", "energy_above_hull_meV_per_atom": 0, "magnetic_order": "none"}, "notes_on_the_results": {"notes": ["The highest energy at which Rb 4p holds most of the states is −7.97 eV, and the next band begins 0.35 eV above that.", "The rest of the states lies in shells that aren't named, such as most elements' outer s, or in no orbital, as between the atoms. At the conduction-band bottom it is so large that the named shells are a poor description. Most metals' empty p shells aren't projected on, so their neighbours' counts and shares take in part of that weight."]}, "run_times": {"this_property": ["Our DFT code, r²SCAN single point with density of states (62 atoms, 36 k-points, 315-point k-mesh for the density of states): 2.3 min on 16 vCPUs (AMD EPYC)."]}}